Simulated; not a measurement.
{"formula": "Ca3Ir4Ge4", "space_group": "I-43m", "property": "surface energy and work function", "of": {"face": "(1 0 0)", "terminations": ["2 Ir, with 2 Ge at 0.40 Å beneath it as cut", "3 Ca, with 2 Ir at 1.02 Å beneath it as cut"]}, "method": {"name": "r²SCAN on a slab", "program": "dft", "known_error": "In our r²SCAN tests, work functions were 0.2 eV too low on average and up to 0.7 (37 faces of 16 crystals), and five elements' mean surface energies within 21% of measurement; compounds' are untested."}, "notes": ["The surface stress is rough: in our test on one face of a metal, it went from 0.8 to 1.9 N/m with the mesh and the thickness.", "The slab's two sides differ, so its energy and stress are their means, and any pair of numbers is in the order of the terminations.", "The slab is bare and stoichiometric. A learned potential (PET-OMat) chose its cut and starting positions, from which r²SCAN relaxed it, with its middle held. A reconstruction may have been missed, and no other thickness was tried.", "The values leave out spin–orbit coupling."], "values": {"mean_surface_energy_J_per_m2": 1.46, "work_function_eV": [4.91, 2.79], "mean_tensile_surface_stress_averaged_over_directions_N_per_m": 0.1, "outer_atoms_move_out_from_slab_middle_A": [{"Ir": -0.31}, {"Ca": {"least": -0.3, "greatest": -0.18}}]}, "structure": {"cell": {"a": 7.582}, "sites": [["Ca", "6b", 0, 0.5, 0.5], ["Ir", "8c", 0.1345, 0.1345, 0.1345], ["Ge", "8c", 0.3131, 0.3131, 0.3131]], "relaxed_in": "r²SCAN", "starting_structure": "a calculated one from the Materials Project", "slab": {"atoms": 33, "thickness_A": 11.4, "surface_cell": {"a": 7.58, "b": 7.58, "gamma": 90.0}}}, "ground_state": {"method": "r²SCAN", "program": "dft", "energy_above_hull_meV_per_atom": 0, "magnetic_order": "none"}, "notes_on_the_results": {"notes": ["The cut breaks 10.4 Ca–Ge (3.11 Å), 10.4 Ca–Ir (3.12 Å), 7.0 Ir–Ge (2.50 Å), 7.0 Ir–Ir (2.88 Å) and 3.5 Ca–Ca (3.79 Å) bonds per nm², besides 10.4 Ca–Ge (3.64 Å) contacts, for the two new faces together.", "Another cut of this face gives 1.38 J/m², as the mean of its two sides."]}, "run_times": {"this_property": ["The learned potential PET-OMat, first guess at the structure, which DFT may not use (11 atoms): 10 s on 4 vCPUs (AMD EPYC).", "The learned potential PET-OMat, screening and relaxations of candidate slabs, 4 runs (at most 112 atoms): from 79 s (1 face) to 4.6 min (7 faces) on 16 vCPUs, summing to 11 min.", "r²SCAN relaxation in a fixed cell (22 atoms, 36 k-points, cell with vacuum, 5 steps): 2.3 min on 4 vCPUs (Intel Xeon Platinum 8488C).", "r²SCAN relaxation in a fixed cell (33 atoms, 25 k-points, cell with vacuum, 5 steps): 5 s on one H100 GPU.", "r²SCAN relaxation in a fixed cell (66 atoms, 15 k-points, cell with vacuum, 6 steps): 2.3 min on 16 vCPUs (AMD EPYC 9R45).", "r²SCAN single point, 3 runs: from 2.2 min (11 atoms, 1,152 k-points) to 3.8 min (22 atoms, 81 k-points, cell with vacuum) on 4 vCPUs (Intel Xeon), summing to 8.4 min.", "r²SCAN single point, 3 runs: from 45 s (33 atoms, 64 k-points, cell with vacuum) to 3.4 min (66 atoms, 32 k-points, cell with vacuum) on 16 vCPUs (AMD EPYC), summing to 5.9 min.", "r²SCAN single point (11 atoms, 1,134 k-points): 5 s on one H100 GPU.", "r²SCAN relaxation in a fixed cell, 3 runs (44 atoms, cell with vacuum, 6 steps): from 2.5 min (20 k-points) to 2.9 min (24 k-points) on 16 vCPUs (Intel Xeon), summing to 8.2 min.", "r²SCAN single point, 4 runs: from 83 s (44 atoms, 48 k-points, cell with vacuum) to 3.1 min (44 atoms, 54 k-points, cell with vacuum) on 16 vCPUs, summing to 9.2 min.", "Together these used 10 vCPU-hours and 10 s of an H100.", "These runs were for 6 cuts of its faces together."]}}